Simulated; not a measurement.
{"formula": "Y3CuGeS7", "space_group": "P6_3", "property": "point defect", "of": {"defect": "Zr on Y's site"}, "method": {"name": "DD-RSH-CAM supercell at one k-point, with the atoms held where r²SCAN left them after a search in PBEsol, and corrected for its size", "program": "VASP 6.6.1, with our DFT code for the band gap and the permittivities, and pydefect 0.10.1 for the correction", "known_error": "Seventeen donors' levels were 0.19 eV from measured ones on average, but the six deeper than 0.1 eV were 0.4 off and the worst 1.7."}, "notes": ["Charges from +1 to −3 were calculated, in a supercell of 48 atoms whose images lie 9.8 Å apart. There, at one mean-value k-point, away from Γ, VASP relaxed 21 defect structures with PBEsol, and then, with r²SCAN, the best at each charge that the defect held. A relaxation stops, often at its first step in the second functional, once it is predicted to gain under 4 meV more in the first or 8 meV in the second, and that gain is counted. One that runs out of steps may have up to 50 meV left. The size correction (after Kumagai and Oba) uses a static permittivity of 14.6 to 16.4 by axis.", "VASP then ran DD-RSH-CAM on six of the defect's structures and on the perfect cell, with the atoms held. Those are the states that were stable in r²SCAN or might become so, with any other spin that lay lowest in PBEsol but that neither of the two could hold, and the hybrid hasn't tested any other charge. The valence-band top is the perfect cell's highest level, moved by r²SCAN's step from its k-point to the true top, and the gap of 3.3 eV is DD-RSH-CAM's by our DFT code. DD-RSH-CAM's share of exact exchange falls from 100% at short range to 14% at long range, which is the inverse of the crystal's electronic permittivity, and is half way between at 0.4 Å. In our tests DD-RSH-CAM gives Cu₂O its measured gap, but makes those of CuCl, CuBr and CuI 0.5 to 0.8 eV too wide.", "Where Zr has a partly filled d or f shell, its levels are less sure, since its structures and spins come from semilocal functionals, and a hybrid too can misplace such a shell.", "Only the nearest neighbours are listed, so longer bonds may be left out.", "The remaining notes are on the crystal's structure and ground state.", "r²SCAN puts Cu's and Ag's filled d levels too high, so such a compound's gap is typically 0.6 to 1.1 eV too narrow, and can close."], "values": {"host_band_gap_eV": 3.27, "stable_charges": [1, 0, -3], "transition_levels": [{"charges": "+1/0", "above_valence_band_eV": 2.22, "below_conduction_band_eV": 1.05}, {"charges": "0/-3", "above_valence_band_eV": 2.81, "below_conduction_band_eV": 0.46}]}, "structure": {"cell": {"a": 9.844, "c": 5.855}, "sites": [["Y", "6c", 0.1359, 0.3582, 0], ["Cu", "2a", 0, 0, 0.0673], ["Ge", "2b", "1/3", "2/3", 0.4185], ["S", "2b", "1/3", "2/3", 0.7929], ["S", "6c", 0.0987, 0.577, 0.2593], ["S", "6c", 0.1013, 0.2581, 0.5462]], "relaxed_in": "r²SCAN", "starting_structure": "a calculated one from the Materials Project"}, "ground_state": {"method": "r²SCAN", "program": "our DFT code", "energy_above_hull_meV_per_atom": 0, "magnetic_order": "none"}, "notes_on_the_results": {"notes": ["As the Fermi level rises through the gap, the defect's charge goes from +1 to 0, then −3. (+1/0) lies 2.22 eV above the valence-band top and 1.05 eV below the conduction-band bottom. (0/−3) lies 2.81 eV above the valence-band top and 0.46 eV below the conduction-band bottom. It takes more than one electron at once (negative U), and there the charge −1 lies 0.30 eV higher and −2 lies 0.41 eV higher.", "Counting from the valence-band top, the study from r²SCAN's energies, in HSE06's gap of 2.9 eV, has (+1/0) at 2.07 eV; (0/−3) at 2.45 eV. That puts (+1/0) 0.79 eV and (0/−3) 0.41 eV below HSE06's conduction-band bottom. That study's energy at a charge of 0 isn't plain r²SCAN's, whose self-interaction tends to spread a carrier. The trapped electron's energy is taken from its orbital, as calculated in the same structure without that carrier.", "At a charge of +1, it has 8 S at 2.59 to 3.23 Å and 1 Cu at 2.99 Å, where Y had 8 S at 2.74 to 3.31 Å and 1 Cu at 3.11 Å. At a charge of 0, with one unpaired electron and 84% of the atoms' spin on one Zr, it has 8 S at 2.69 to 3.33 Å and 1 Cu at 3.12 Å, where Y had 8 S at 2.74 to 3.31 Å and 1 Cu at 3.11 Å. At a charge of −3, it has 6 S at 2.46 to 2.70 Å and 1 Cu at 3.19 Å, where Y had 8 S at 2.74 to 3.31 Å and 1 Cu at 3.11 Å (of which 2 S are now 3.29 to 3.52 Å away), and one S atom has moved 1.1 Å off its site.", "With self-interaction taken out, the study in r²SCAN traps an electron 0.79 eV from the conduction-band bottom, at a charge of 0. Methods can differ by half an eV or more on such a carrier, even on one structure."]}, "run_times": {"this_property": ["Our DFT code, r²SCAN DFPT permittivity and Born charges with their ground state (24 atoms, 45 k-points, further k-points of its own for the field's response): 34 s on 16 vCPUs (AMD EPYC).", "Our DFT code, RPA@r²SCAN dielectric matrix at one q-point with its ground state (24 atoms, 2 k-points, 2,050 empty bands, 150 eV screening cutoff): 96 s on 16 vCPUs (AMD EPYC).", "Our DFT code, DD-RSH-CAM single point (24 atoms, 36 k-points): 6.7 min on 16 vCPUs (Intel Xeon).", "Our DFT code, DD-RSH-CAM's screened stand-in single point with band energies (24 atoms, 36 k-points, bands at 3 k-points): 5.8 min on 16 vCPUs (AMD EPYC).", "Our DFT code, r²SCAN single point (24 atoms, 36 k-points): 18 s on 4 vCPUs (AMD EPYC).", "Our DFT code, HSE06 single point with band energies (24 atoms, 36 k-points, bands at 3 k-points): 3.8 min on 16 vCPUs (AMD EPYC).", "Our DFT code, r²SCAN single point with band energies (24 atoms, 45 k-points, bands at 4 k-points): 28 s on 4 vCPUs (AMD EPYC).", "Our DFT code, r²SCAN DFPT Γ-point phonons, permittivity and Born charges with their ground state (24 atoms, 45 k-points, further k-points of its own for the field's response): 2.0 min on 16 vCPUs (AMD EPYC).", "pydefect, finite-size charge corrections, 31 runs: 2 to 4 s each on 4 vCPUs, summing to 69 s.", "Its runs, timed or not, include those on the perfect crystal, and the semilocal search for the defect's structures."]}}